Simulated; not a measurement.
{"formula": "CrAu14Sb", "space_group": "Amm2", "property": "magnetic ground state among collinear orders", "method": {"name": "r²SCAN", "program": "dft", "known_error": "On metals of V to Ni other than oxides and halides in our tests, it told rightly whether a magnet has a net moment or is an antiferromagnet in 82 of 96, made strong magnets' net moments 14% too large on average, and gave moments to 13 of 22 that have no magnetic order. Its competing phases and elements may have used any of our builds. Put on one zero, their energies agreed within 0.13 meV per atom in nine of ten, but about one magnetic run in fifty ended in another state."}, "notes": ["The moments are spins alone, and a site's is that within a sphere whose radius is about 0.4 of its atom's shortest bond.", "The values with spin–orbit coupling rest on a further run, with no atom moved and the spins started along c. All the others leave it out.", "r²SCAN puts the magnetic metals Cr, Fe and Co too low in energy beside many of their compounds, so one that has been made can seem unstable, most of all where that element is among its competing phases.", "Plain r²SCAN's moments in the antiferromagnetic metals that we tested were about right where the measured ones are large, but 1 to 2 μB too high where those are about 2 μB or less. Plain r²SCAN also gives moments, small or large, to many metals that have no magnetic order."], "caution": "Some of these results are doubtful; see the notes after them.", "structure": {"cell": {"a": 9.634, "b": 5.793, "c": 10.233}, "sites": [["Cr", "2a", 0, 0, 0], ["Au", "2b", 0.5, 0, 0.162], ["Au", "2b", 0.5, 0, 0.6639], ["Au", "4c", 0.2456, 0, 0.8313], ["Au", "4c", 0.256, 0, 0.3273], ["Au", "4d", 0, 0.2479, 0.2501], ["Au", "4e", 0.5, 0.2486, 0.9127], ["Au", "8f", 0.2513, 0.2467, 0.0792], ["Sb", "2a", 0, 0, 0.5005]], "relaxed_in": "r²SCAN", "starting_structure": "a calculated one from the Alexandria database"}, "values": {"magnetic_order": "antiferromagnetic", "kind_of_order_is_decided_in_this_method": true, "net_moment_μB_per_formula_unit": 0.0, "site_moments_μB": {"Cr": [3.84, -3.84], "Sb": [0.08, -0.08]}, "with_spin_orbit": {"sizes_of_spin_moments_μB": {"Cr": 3.82}}, "without_it_on_the_same_k_points": {"sizes_of_spin_moments_μB": {"Cr": 3.83}}, "list_of_orders": [{"order": "the ground state's order (spins opposed in none of the bridged Cr–Cr pairs at 5.85 Å, all of the other Cr–Cr pairs at 5.85 Å and none of the Cr–Cr pairs at 9.63 Å)", "energy_meV_per_magnetic_atom": -28}, {"order": "spins opposed in all of the bridged Cr–Cr pairs at 5.85 Å, half of the other Cr–Cr pairs at 5.85 Å and all of the Cr–Cr pairs at 9.63 Å", "energy_meV_per_magnetic_atom": -26}, {"order": "spins opposed in none of the bridged Cr–Cr pairs at 5.85 Å, all of the other Cr–Cr pairs at 5.85 Å and all of the Cr–Cr pairs at 9.63 Å", "energy_meV_per_magnetic_atom": -25}, {"order": "parallel spins", "energy_meV_per_magnetic_atom": 0}]}, "ground_state": {"method": "r²SCAN", "program": "dft", "energy_above_hull_meV_per_atom": 51}, "notes_on_the_results": {"notes": ["By their coarse meshes of k-points, the list's energies can be several meV off.", "Spins are parallel out to 5.79 Å, and opposed in all of the Cr–Cr pairs at 5.88 Å. The spins form alternating (001) layers, 5.1 Å apart.", "This is the lowest state found from six collinear starts. The list's distances and energies, per Cr, are from rougher runs with fewer k-points, on the structure relaxed from parallel spins. With the two compared states relaxed and with the full k-points, this state lies 25 meV per Cr below parallel spins. The list leaves out further states, from −12.7 up."]}}